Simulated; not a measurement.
{"formula": "H14SiC4N2F6", "space_group": "P-1", "property": "infrared spectrum", "method": {"name": "r²SCAN+rVV10, from the harmonic vibrations at Γ and the Born charges, with the response to a field in r²SCAN", "program": "dft", "known_error": "In our tests of r²SCAN on 200 measured infrared and Raman lines of 41 crystals, half of the frequencies were within 1.6% and nine in ten within 7%, soft ones worst, but no intensity was compared with a measurement."}, "notes": ["By symmetry, the optical modes are 39Ag, seen in Raman spectra alone; and 39Au, seen in infrared spectra alone.", "Only a few kinds of bond are examined in naming a mode's motion, so it may also stretch others.", "The lines are at their harmonic, transverse frequencies. Stability away from Γ wasn't calculated. Intensities are areas, averaged over directions and for a mole of the formula as it's written. A relative one has the largest as 100, and is null where symmetry forbids the line. Only the main shares of the kinetic energy are given.", "Harmonic stretches of bonds to H lie several per cent above the real ones.", "The remaining notes are on the crystal's structure and ground state.", "In a crystal of molecules, the gap in r²SCAN+rVV10 was typically 35 to 45% narrower than by G₀W₀ in our tests."], "values": {"infrared_active_lines": 39, "strongest_line_cm-1": 3329, "its_intensity_km_per_mol": 1600, "total_intensity_km_per_mol": 7382, "highest_polar_longitudinal_frequency_cm-1": 3449, "lines": [{"frequency_cm-1": 57, "symmetry": "Ag", "relative_intensity": null, "raman_active": true, "kinetic_energy": "F 93%", "motion": "turns SiF₆ groups"}, {"frequency_cm-1": 76, "symmetry": "Ag", "relative_intensity": null, "raman_active": true, "kinetic_energy": "F 79%", "motion": "turns SiF₆ groups"}, {"frequency_cm-1": 97, "symmetry": "Au", "relative_intensity": 0, "raman_active": false, "kinetic_energy": "C 60%, H 18%, F 16%"}, {"frequency_cm-1": 103, "symmetry": "Au", "relative_intensity": 1, "raman_active": false, "kinetic_energy": "C 54%, F 20%, H 16%"}, {"frequency_cm-1": 116, "symmetry": "Ag", "relative_intensity": null, "raman_active": true, "kinetic_energy": "C 44%, H 30%, F 24%", "motion": "turns C₄H₁₄N₂ groups"}, {"frequency_cm-1": 127, "symmetry": "Au", "relative_intensity": 4, "raman_active": false, "kinetic_energy": "C 39%, F 28%", "motion": "shifts C₄H₁₄N₂ groups"}, {"frequency_cm-1": 132, "symmetry": "Ag", "relative_intensity": null, "raman_active": true, "kinetic_energy": "F 78%", "motion": "turns SiF₆ groups"}, {"frequency_cm-1": 179, "symmetry": "Ag", "relative_intensity": null, "raman_active": true, "kinetic_energy": "C 37%, N 25%, H 22%", "motion": "turns C₄H₁₄N₂ groups"}, {"frequency_cm-1": 191, "symmetry": "Ag", "relative_intensity": null, "raman_active": true, "kinetic_energy": "N 51%, H 27%", "motion": "turns C₄H₁₄N₂ groups"}, {"frequency_cm-1": 192, "symmetry": "Au", "relative_intensity": 12, "raman_active": false, "kinetic_energy": "N 44%, F 22%, H 19%"}, {"frequency_cm-1": 231, "symmetry": "Au", "relative_intensity": 8, "raman_active": false, "kinetic_energy": "N 40%, F 37%, H 18%"}, {"frequency_cm-1": 234, "symmetry": "Ag", "relative_intensity": null, "raman_active": true, "kinetic_energy": "N 56%, H 33%", "motion": "bends C₄H₁₄N₂ groups"}, {"frequency_cm-1": 257, "symmetry": "Au", "relative_intensity": 0, "raman_active": false, "kinetic_energy": "F 92%", "motion": "bends SiF₆ groups"}, {"frequency_cm-1": 272, "symmetry": "Au", "relative_intensity": 6, "raman_active": false, "kinetic_energy": "F 73%, N 17%", "motion": "bends SiF₆ groups"}, {"frequency_cm-1": 278, "symmetry": "Au", "relative_intensity": 0, "raman_active": false, "kinetic_energy": "H 40%, C 35%, F 23%", "motion": "bends C₄H₁₄N₂ groups"}, {"frequency_cm-1": 298, "symmetry": "Au", "relative_intensity": 1, "raman_active": false, "kinetic_energy": "F 77%", "motion": "bends SiF₆ groups"}, {"frequency_cm-1": 326, "symmetry": "Ag", "relative_intensity": null, "raman_active": true, "kinetic_energy": "H 41%, N 33%, C 25%", "motion": "bends C₄H₁₄N₂ groups"}, {"frequency_cm-1": 374, "symmetry": "Au", "relative_intensity": 2, "raman_active": false, "kinetic_energy": "H 78%", "motion": "bends C₄H₁₄N₂ groups"}, {"frequency_cm-1": 382, "symmetry": "Ag", "relative_intensity": null, "raman_active": true, "kinetic_energy": "F 71%, H 28%", "motion": "bends SiF₆ groups"}, {"frequency_cm-1": 397, "symmetry": "Ag", "relative_intensity": null, "raman_active": true, "kinetic_energy": "F 57%, H 41%", "motion": "bends SiF₆ groups"}, {"frequency_cm-1": 407, "symmetry": "Ag", "relative_intensity": null, "raman_active": true, "kinetic_energy": "F 81%, H 18%", "motion": "bends SiF₆ groups"}, {"frequency_cm-1": 411, "symmetry": "Ag", "relative_intensity": null, "raman_active": true, "kinetic_energy": "F 89%", "motion": "bends SiF₆ groups"}, {"frequency_cm-1": 440, "symmetry": "Au", "relative_intensity": 7, "raman_active": false, "kinetic_energy": "H 41%, C 34%, N 19%", "motion": "bends C₄H₁₄N₂ groups"}, {"frequency_cm-1": 465, "symmetry": "Au", "relative_intensity": 4, "raman_active": false, "kinetic_energy": "F 79%, Si 17%", "motion": "bends SiF₆ groups"}, {"frequency_cm-1": 466, "symmetry": "Ag", "relative_intensity": null, "raman_active": true, "kinetic_energy": "F 98%", "motion": "stretches Si–F antisymmetrically"}, {"frequency_cm-1": 472, "symmetry": "Au", "relative_intensity": 9, "raman_active": false, "kinetic_energy": "F 80%, Si 20%", "motion": "bends SiF₆ groups"}, {"frequency_cm-1": 479, "symmetry": "Au", "relative_intensity": 4, "raman_active": false, "kinetic_energy": "F 74%, Si 15%", "motion": "bends SiF₆ groups"}, {"frequency_cm-1": 480, "symmetry": "Ag", "relative_intensity": null, "raman_active": true, "kinetic_energy": "F 94%", "motion": "stretches Si–F antisymmetrically"}, {"frequency_cm-1": 511, "symmetry": "Ag", "relative_intensity": null, "raman_active": true, "kinetic_energy": "C 52%, H 39%", "motion": "bends C₄H₁₄N₂ groups"}, {"frequency_cm-1": 647, "symmetry": "Ag", "relative_intensity": null, "raman_active": true, "kinetic_energy": "F 99%", "motion": "stretches Si–F symmetrically"}, {"frequency_cm-1": 696, "symmetry": "Au", "relative_intensity": 35, "raman_active": false, "kinetic_energy": "Si 61%, F 38%", "motion": "stretches Si–F antisymmetrically"}, {"frequency_cm-1": 708, "symmetry": "Au", "relative_intensity": 39, "raman_active": false, "kinetic_energy": "Si 61%, F 37%", "motion": "stretches Si–F antisymmetrically"}, {"frequency_cm-1": 741, "symmetry": "Au", "relative_intensity": 24, "raman_active": false, "kinetic_energy": "H 47%, Si 26%, F 17%", "motion": "bends C₄H₁₄N₂ groups"}, {"frequency_cm-1": 755, "symmetry": "Au", "relative_intensity": 13, "raman_active": false, "kinetic_energy": "Si 34%, H 34%, F 21%", "motion": "stretches Si–F antisymmetrically"}, {"frequency_cm-1": 802, "symmetry": "Ag", "relative_intensity": null, "raman_active": true, "kinetic_energy": "H 56%, C 42%", "motion": "bends C₄H₁₄N₂ groups"}, {"frequency_cm-1": 892, "symmetry": "Au", "relative_intensity": 4, "raman_active": false, "kinetic_energy": "H 74%, C 21%", "motion": "bends C₄H₁₄N₂ groups"}, {"frequency_cm-1": 899, "symmetry": "Ag", "relative_intensity": null, "raman_active": true, "kinetic_energy": "C 39%, H 37%, N 24%"}, {"frequency_cm-1": 924, "symmetry": "Au", "relative_intensity": 2, "raman_active": false, "kinetic_energy": "H 42%, C 39%, N 17%"}, {"frequency_cm-1": 977, "symmetry": "Ag", "relative_intensity": null, "raman_active": true, "kinetic_energy": "H 79%, C 15%", "motion": "bends C₄H₁₄N₂ groups"}, {"frequency_cm-1": 1007, "symmetry": "Ag", "relative_intensity": null, "raman_active": true, "kinetic_energy": "H 58%, C 36%", "motion": "bends C₄H₁₄N₂ groups"}, {"frequency_cm-1": 1043, "symmetry": "Au", "relative_intensity": 2, "raman_active": false, "kinetic_energy": "H 44%, C 36%, N 20%"}, {"frequency_cm-1": 1080, "symmetry": "Au", "relative_intensity": 2, "raman_active": false, "kinetic_energy": "H 72%, C 21%", "motion": "bends C₄H₁₄N₂ groups"}, {"frequency_cm-1": 1092, "symmetry": "Ag", "relative_intensity": null, "raman_active": true, "kinetic_energy": "C 58%, H 32%"}, {"frequency_cm-1": 1105, "symmetry": "Au", "relative_intensity": 4, "raman_active": false, "kinetic_energy": "H 78%, C 15%", "motion": "bends C₄H₁₄N₂ groups"}, {"frequency_cm-1": 1176, "symmetry": "Ag", "relative_intensity": null, "raman_active": true, "kinetic_energy": "H 52%, C 39%", "motion": "bends C₄H₁₄N₂ groups"}, {"frequency_cm-1": 1214, "symmetry": "Ag", "relative_intensity": null, "raman_active": true, "kinetic_energy": "H 52%, C 44%", "motion": "bends C₄H₁₄N₂ groups"}, {"frequency_cm-1": 1282, "symmetry": "Au", "relative_intensity": 3, "raman_active": false, "kinetic_energy": "H 73%, C 20%", "motion": "bends C₄H₁₄N₂ groups"}, {"frequency_cm-1": 1335, "symmetry": "Au", "relative_intensity": 0, "raman_active": false, "kinetic_energy": "H 69%, C 27%", "motion": "bends C₄H₁₄N₂ groups"}, {"frequency_cm-1": 1347, "symmetry": "Ag", "relative_intensity": null, "raman_active": true, "kinetic_energy": "H 85%", "motion": "bends C₄H₁₄N₂ groups"}, {"frequency_cm-1": 1362, "symmetry": "Ag", "relative_intensity": null, "raman_active": true, "kinetic_energy": "H 87%", "motion": "bends C₄H₁₄N₂ groups"}, {"frequency_cm-1": 1375, "symmetry": "Au", "relative_intensity": 0, "raman_active": false, "kinetic_energy": "H 86%", "motion": "bends C₄H₁₄N₂ groups"}, {"frequency_cm-1": 1401, "symmetry": "Au", "relative_intensity": 0, "raman_active": false, "kinetic_energy": "H 70%, C 27%", "motion": "bends C₄H₁₄N₂ groups"}, {"frequency_cm-1": 1408, "symmetry": "Ag", "relative_intensity": null, "raman_active": true, "kinetic_energy": "H 67%, C 30%", "motion": "bends C₄H₁₄N₂ groups"}, {"frequency_cm-1": 1418, "symmetry": "Ag", "relative_intensity": null, "raman_active": true, "kinetic_energy": "H 69%, C 31%", "motion": "bends C₄H₁₄N₂ groups"}, {"frequency_cm-1": 1453, "symmetry": "Ag", "relative_intensity": null, "raman_active": true, "kinetic_energy": "H 93%", "motion": "bends C₄H₁₄N₂ groups"}, {"frequency_cm-1": 1465, "symmetry": "Au", "relative_intensity": 3, "raman_active": false, "kinetic_energy": "H 92%", "motion": "bends C₄H₁₄N₂ groups"}, {"frequency_cm-1": 1490, "symmetry": "Au", "relative_intensity": 2, "raman_active": false, "kinetic_energy": "H 92%", "motion": "bends C₄H₁₄N₂ groups"}, {"frequency_cm-1": 1498, "symmetry": "Ag", "relative_intensity": null, "raman_active": true, "kinetic_energy": "H 93%", "motion": "bends C₄H₁₄N₂ groups"}, {"frequency_cm-1": 1528, "symmetry": "Ag", "relative_intensity": null, "raman_active": true, "kinetic_energy": "H 87%", "motion": "bends C₄H₁₄N₂ groups"}, {"frequency_cm-1": 1536, "symmetry": "Au", "relative_intensity": 22, "raman_active": false, "kinetic_energy": "H 87%", "motion": "bends C₄H₁₄N₂ groups"}, {"frequency_cm-1": 1639, "symmetry": "Au", "relative_intensity": 8, "raman_active": false, "kinetic_energy": "H 97%", "motion": "bends C₄H₁₄N₂ groups"}, {"frequency_cm-1": 1639, "symmetry": "Ag", "relative_intensity": null, "raman_active": true, "kinetic_energy": "H 97%", "motion": "bends C₄H₁₄N₂ groups"}, {"frequency_cm-1": 1666, "symmetry": "Au", "relative_intensity": 17, "raman_active": false, "kinetic_energy": "H 97%", "motion": "bends C₄H₁₄N₂ groups"}, {"frequency_cm-1": 1666, "symmetry": "Ag", "relative_intensity": null, "raman_active": true, "kinetic_energy": "H 98%", "motion": "bends C₄H₁₄N₂ groups"}, {"frequency_cm-1": 2994, "symmetry": "Ag", "relative_intensity": null, "raman_active": true, "kinetic_energy": "H 94%", "motion": "stretches C–H"}, {"frequency_cm-1": 3009, "symmetry": "Au", "relative_intensity": 4, "raman_active": false, "kinetic_energy": "H 94%", "motion": "stretches C–H"}, {"frequency_cm-1": 3062, "symmetry": "Ag", "relative_intensity": null, "raman_active": true, "kinetic_energy": "H 92%", "motion": "stretches C–H"}, {"frequency_cm-1": 3072, "symmetry": "Au", "relative_intensity": 3, "raman_active": false, "kinetic_energy": "H 94%", "motion": "stretches C–H"}, {"frequency_cm-1": 3082, "symmetry": "Ag", "relative_intensity": null, "raman_active": true, "kinetic_energy": "H 94%", "motion": "stretches C–H symmetrically"}, {"frequency_cm-1": 3085, "symmetry": "Au", "relative_intensity": 3, "raman_active": false, "kinetic_energy": "H 92%", "motion": "stretches C–H"}, {"frequency_cm-1": 3136, "symmetry": "Ag", "relative_intensity": null, "raman_active": true, "kinetic_energy": "H 90%", "motion": "stretches C–H antisymmetrically"}, {"frequency_cm-1": 3138, "symmetry": "Au", "relative_intensity": 1, "raman_active": false, "kinetic_energy": "H 90%", "motion": "stretches C–H antisymmetrically"}, {"frequency_cm-1": 3292, "symmetry": "Ag", "relative_intensity": null, "raman_active": true, "kinetic_energy": "H 96%", "motion": "stretches N–H"}, {"frequency_cm-1": 3292, "symmetry": "Au", "relative_intensity": 52, "raman_active": false, "kinetic_energy": "H 96%", "motion": "stretches N–H"}, {"frequency_cm-1": 3323, "symmetry": "Ag", "relative_intensity": null, "raman_active": true, "kinetic_energy": "H 91%", "motion": "stretches N–H antisymmetrically"}, {"frequency_cm-1": 3329, "symmetry": "Au", "relative_intensity": 100, "raman_active": false, "kinetic_energy": "H 91%", "motion": "stretches N–H antisymmetrically"}, {"frequency_cm-1": 3435, "symmetry": "Au", "relative_intensity": 55, "raman_active": false, "kinetic_energy": "H 93%", "motion": "stretches N–H antisymmetrically"}, {"frequency_cm-1": 3438, "symmetry": "Ag", "relative_intensity": null, "raman_active": true, "kinetic_energy": "H 93%", "motion": "stretches N–H"}]}, "structure": {"cell": {"a": 5.581, "b": 5.689, "c": 7.637, "alpha": 86.73, "beta": 82.79, "gamma": 62.13}, "sites": [["N", "2i", 0.2962, 0.3502, 0.1797], ["H", "2i", 0.1101, 0.3731, 0.1537], ["H", "2i", 0.151, 0.6667, 0.4628], ["H", "2i", 0.2205, 0.4181, 0.6254], ["H", "2i", 0.3029, 0.5266, 0.1542], ["H", "2i", 0.3298, 0.0821, 0.3834], ["H", "2i", 0.4422, 0.2093, 0.0946], ["H", "2i", 0.4447, 0.778, 0.6246], ["Si", "1a", 0, 0, 0], ["C", "2i", 0.1463, 0.4786, 0.4961], ["C", "2i", 0.3457, 0.266, 0.3653], ["F", "2i", 0.1518, 0.7187, 0.8749], ["F", "2i", 0.1781, 0.1285, 0.8715], ["F", "2i", 0.2589, 0.86, 0.1306]], "relaxed_in": "r²SCAN+rVV10", "starting_structure": "a measured one from the Crystallography Open Database"}, "ground_state": {"method": "r²SCAN+rVV10", "program": "dft", "energy_above_hull_meV_per_atom": 48, "magnetic_order": "none"}, "notes_on_the_results": {"notes": ["The Born charges, as means over directions and each element's atoms, are −0.55 for N, 0.21 for H, 3.42 for Si, 0.22 for C and −1.01 for F. A line's dipole needn't follow from the mean Born charges, since their principal values run from −0.18 to 0.87 for H, from −0.07 to 0.75 for C and from −1.35 to −0.73 for F.", "The remaining notes are on the crystal's structure and ground state.", "Its volume ends 8% smaller than in the measured structure from which it began. The calculation leaves out thermal and zero-point expansion."]}, "run_times": {"this_property": ["r²SCAN+rVV10 finite-difference Γ-point phonons with their ground state (27 atoms, 48 k-points): 13 min on 16 vCPUs (Intel Xeon).", "r²SCAN DFPT permittivity and Born charges with their ground state (27 atoms, 48 k-points, further k-points of its own for the field's response): 9 s on 16 vCPUs (AMD EPYC).", "Together these used 3.6 vCPU-hours."]}}